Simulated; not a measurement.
{"material": "amorphous Sn₄₅Zn₂₃Ge₂₁Si₁₁ oxide", "nominal_atomic_percent": {"Ge": 7.58, "O": 63.9, "Si": 3.97, "Sn": 16.25, "Zn": 8.3}, "how_its_cells_were_made": "The learned potential PET-MAD-S 1.6 cooled 6 melts of about 99 atoms (starting temperature 3300 to 3900 K) at 72 to 86 K/ps, with its pressure corrected to DFT's, to 45% of their starting temperature, and then to 300 K in a few ps. VASP, in r²SCAN+rVV10 without spin, then relaxed each glass's atoms and volume at 0 K. Springs kept the hot anions from pairing. So fast a quench leaves more disorder than a real glass has, and the composition may really crystallise or unmix.", "cell": "Number 6 of 6. One cell's values scatter about the glass's.", "atoms_in_the_cell": {"Ge": 7, "O": 62, "Si": 4, "Sn": 16, "Zn": 8}, "structure": {"method": "A learned potential's quench, last relaxed in r²SCAN+rVV10 by our DFT code.", "cubic_cell_side_angstrom": 10.743, "positions_angstrom": {"Ge": [[0.62, 9.89, 2.55], [8.16, 3.98, 9.66], [5.13, 3.47, 10.24], [5.98, 1.25, 8.13], [3.72, 6.45, 1.58], [5.79, 8.99, 5.13], [2.74, 4.1, 8.75]], "O": [[3.37, 2.4, 4.25], [6.85, 6.08, 7.06], [9.3, 5.17, 8.87], [0.37, 3.13, 1.89], [8.39, 2.34, 10.24], [5.88, 7.19, 4.58], [4.63, 4.25, 8.61], [0.06, 10.05, 9.06], [3.63, 5.32, 2.91], [3.71, 7.89, 2.6], [6.15, 2.49, 3.55], [8.65, 3.18, 3.18], [2.32, 5.63, 8.1], [6.97, 7.66, 9.73], [3.26, 3.37, 10.31], [2.01, 8.28, 7.38], [10.31, 8.56, 2.96], [10.36, 0.53, 2.92], [6.6, 4.59, 10.23], [2.85, 0.06, 6.55], [4.26, 5.07, 5.82], [1.11, 9.7, 0.91], [9.69, 6.19, 3.76], [5.37, 6.63, 0.83], [2.55, 9.27, 9.69], [8.32, 1.04, 5.0], [10.04, 1.89, 7.62], [5.67, 1.8, 9.79], [0.93, 3.99, 9.83], [1.41, 4.22, 4.99], [10.52, 6.64, 6.53], [7.95, 10.25, 9.76], [2.01, 9.96, 3.62], [0.18, 6.52, 1.42], [9.68, 4.12, 6.28], [2.29, 2.85, 7.62], [2.66, 6.26, 0.22], [5.18, 0.48, 2.19], [5.32, 2.27, 6.87], [4.06, 8.48, 5.47], [0.14, 9.49, 5.94], [2.0, 7.18, 4.72], [4.51, 7.58, 9.15], [5.41, 10.32, 8.27], [5.38, 9.25, 0.39], [5.44, 0.06, 5.01], [2.56, 1.71, 1.83], [7.82, 0.79, 1.81], [0.49, 7.23, 9.4], [5.21, 3.47, 1.25], [6.84, 9.26, 3.6], [6.99, 8.92, 6.39], [8.99, 4.63, 0.47], [7.44, 3.55, 7.96], [8.31, 7.16, 1.77], [6.79, 5.11, 3.02], [7.21, 3.84, 5.37], [10.5, 1.18, 0.15], [7.67, 0.95, 7.68], [2.06, 0.93, 9.85], [8.88, 7.96, 7.92], [0.58, 1.69, 5.1]], "Si": [[1.34, 10.26, 10.16], [9.81, 7.11, 2.4], [7.23, 3.74, 3.7], [5.52, 7.8, 10.4]], "Sn": [[0.03, 8.42, 7.69], [6.85, 0.54, 3.6], [4.33, 2.31, 2.55], [9.42, 2.03, 1.74], [2.56, 7.27, 9.18], [1.51, 2.44, 0.32], [2.16, 9.23, 5.5], [9.33, 0.86, 9.23], [7.17, 9.01, 8.32], [3.98, 6.54, 4.54], [0.53, 5.91, 4.86], [8.38, 2.47, 6.43], [10.63, 5.6, 10.46], [0.72, 3.02, 6.5], [5.75, 4.41, 6.87], [8.76, 5.95, 7.13]], "Zn": [[10.09, 0.22, 4.95], [7.1, 7.27, 3.19], [1.47, 2.46, 3.54], [7.25, 5.46, 1.18], [4.33, 9.56, 2.06], [6.57, 0.11, 0.43], [4.0, 1.31, 5.65], [3.46, 10.14, 8.21]]}}, "density": {"method": "The volume that VASP's r²SCAN+rVV10 gave after the learned potential's quench.", "known_error": "It was 4% from the measured density (root mean square) in 45 oxide glasses and dense films.", "g_per_cm3": 5.4}, "thermal_conductivity": {"method": "Calculated by the harmonic theory of Allen and Feldman, in r²SCAN+rVV10 without spin, by our plane-wave PAW DFT code. That relaxed the cell's atoms again at its volume, to 0.003 eV/Å, and found its force constants by perturbation theory, at 500 eV and Γ. They were interpolated to 4×4×4 wavevectors, with the long-ranged forces of the Born charges. A mode's diffusivity sums its couplings to the others by the heat flux, and we gave that sum's delta function a Gaussian's standard deviation of 1.2 meV, which is four spacings of the lower half of the modes. The modes have Bose–Einstein statistics, and the structure is frozen at every temperature. Anharmonicity, the long free paths of sound waves, any electrons' heat and a film's interfaces are left out.", "known_error": "It usually reads low, and it failed its check on films. For about 55 bulk oxide glasses at room temperature, it gave a median 0.8 of the measured value, and 0.65 to 1.1 for eight in ten. About a quarter of those were measured as diffusivities, which we multiplied by our own heat capacities. For 19 oxide and nitride films the median was 0.8 too, but that range was 0.5 to 1.6, and it predicted the changes between one laboratory's films no better than assuming none. In–Zn and In–Ga–Zn oxides read 0.45 to 0.75, and no oxide of Hf or Zr could be checked. Other temperatures are nearly unchecked, and the cold values can be much lower still, as Si₃N₄'s was at 100 K.", "at_300_k_w_per_m_k": 0.668, "along_x_y_and_z_at_300_k_w_per_m_k": [0.71, 0.615, 0.678], "by_temperature_w_per_m_k": {"100 K": 0.383, "150 K": 0.498, "200 K": 0.576, "250 K": 0.63, "300 K": 0.668, "400 K": 0.716, "500 K": 0.743, "600 K": 0.76}}, "dielectric_response": {"method": "Perturbation theory in r²SCAN+rVV10 by our DFT code, on a shifted 2×2×2 mesh, with the ions' part from the harmonic modes at Γ. One soft mode can dominate that part in a cell.", "known_error": "These weren't themselves checked against measurements. In 356 oxide cells both constants were a median 2% above those of a method in VASP, whose static constant erred by about 25% against measured oxides. That one was 1.6 to 1.8 times too high for five of nine films with much La or Zr, and only 0.4 to 0.6 of the four highest measured constants, those of Nb₂O₅, SrTa₂O₆, LaLuO₃ and a bismuth borate.", "electronic_dielectric_constant": 3.68, "static_dielectric_constant": 12.0, "mean_born_charges_e": {"Ge": 3.48, "O": -1.92, "Si": 3.35, "Sn": 3.99, "Zn": 2.21}}, "run_times": ["r²SCAN+rVV10 relaxation, perturbation theory with a field and Allen–Feldman sums in our DFT code (97 atoms): 565 s on 16 vCPUs (AMD EPYC)."]}